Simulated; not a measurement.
{"formula": "Li3AsO4", "space_group": "Pmn2_1", "property": "band gap under pressure", "method": {"name": "r²SCAN, from cells of slightly less and more volume with the shape and atoms relaxed, at 0 K", "program": "dft", "known_error": "In our tests of r²SCAN on nine mostly stiff crystals without moments, the gap's dE/d ln V was on average 1.0 eV from the measured one and its dE/dP 7 meV per GPa, though a soft crystal's error per GPa can be many times that."}, "notes": ["The remaining notes are on the crystal's structure and ground state.", "The gap in r²SCAN is typically 20 to 30% too narrow, by our tests."], "values": {"gap_slope_with_pressure_meV_per_GPa": 51.4, "gap_slope_with_log_volume_eV": -3.66, "least_direct_gap_slope_with_log_volume_eV": -3.91, "hydrostatic_bulk_modulus_GPa": 71.2}, "structure": {"cell": {"a": 6.25, "b": 5.366, "c": 4.943}, "sites": [["Li", "2a", 0, 0.1655, 0], ["Li", "4b", 0.2478, 0.331, 0.4999], ["As", "2a", 0, 0.8296, 0.4924], ["O", "2a", 0, 0.1285, 0.602], ["O", "2a", 0, 0.8245, 0.1498], ["O", "4b", 0.2219, 0.6804, 0.6047]], "relaxed_in": "r²SCAN", "starting_structure": "a calculated one from the Materials Project"}, "ground_state": {"method": "r²SCAN", "program": "dft", "energy_above_hull_meV_per_atom": 0, "band_gap_eV": 5.24, "magnetic_order": "none"}, "notes_on_the_results": {"notes": ["With 2% less and more volume (steps of 0.02 in ln V), and the shape and atoms relaxed, the pressure changes by +1.49 and −1.36 GPa, which is a bulk modulus of 71.2 GPa. Each 1% of volume changes a by 0.32%, b by 0.33% and c by 0.36%.", "The r²SCAN gap changes by +74 meV when squeezed and by −73 meV when stretched, so dE/d ln V is −3.66 eV and dE/dP is 51.4 meV per GPa.", "The least direct gap changes by +79 meV when squeezed and by −77 meV when stretched, so its dE/d ln V is −3.91 eV and its dE/dP is 54.9 meV per GPa."]}, "run_times": {"this_property": ["r²SCAN relaxation in a fixed cell, 8 runs (16 atoms, 240 k-points): from 10 s (2 steps) to 21 s (4 steps) on 16 vCPUs (AMD EPYC), summing to 2.0 min.", "r²SCAN single point with band energies, 3 runs (16 atoms, bands at 58 k-points): from 28 s (54 k-points) to 31 s (72 k-points) on 4 vCPUs (AMD EPYC), summing to 89 s.", "Together these used 39 vCPU-minutes."]}}